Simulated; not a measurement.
{"formula": "KScMo2O8", "space_group": "P-3m1", "property": "elastic stiffness", "method": {"name": "r²SCAN, from the stresses under strains of about 1% with the atoms relaxed, at 0 K", "program": "dft", "known_error": "In our tests of r²SCAN on semiconductors and insulators without moments, the bulk modulus was typically 6% from the measured one (167 crystals), and the shear modulus 4%, mostly too high (57)."}, "notes": ["The constants are the independent ones, in Voigt's notation, with x along a and y in the plane of a and b.", "The first three moduli are a polycrystal's, as Hill's means of Reuss's and Voigt's bounds, and they give the sound speeds and the Debye temperature. The hydrostatic bulk modulus is a single crystal's, in the limit of zero pressure. The minimum conductivity is Cahill's estimate of what vibrations alone would carry in the same solid fully disordered, at high temperature, and isn't the crystal's.", "An elastically stable crystal can still have unstable vibrations.", "The remaining notes are on the crystal's structure and ground state.", "In a wide-gap oxide of Ti, V, Nb, Ta, Mo or W, the gap in r²SCAN is typically 0 to 15% below the measured edge of absorption, by our tests."], "values": {"bulk_modulus_GPa": 36.5, "shear_modulus_GPa": 20.2, "young_modulus_GPa": 51.1, "poisson_ratio": 0.27, "elastically_stable": true, "elastic_constants_GPa": {"C11": 94.4, "C12": 43.0, "C13": 14.8, "C33": 39.0, "C44": 15.1, "C14": 3.0}, "density_g_per_cm3": 3.22, "hydrostatic_bulk_modulus_GPa": 31.5, "bulk_modulus_bounds_GPa": [31.5, 41.4], "shear_modulus_bounds_GPa": [18.8, 21.5], "universal_anisotropy_index": 1.0, "bulk_over_shear_modulus": 1.81, "young_moduli_along_x_y_z_GPa": [71.8, 71.8, 35.8], "linear_compressibilities_along_x_y_z_per_TPa": [4.92, 4.92, 21.9], "longitudinal_sound_speed_km_per_s": 4.44, "transverse_sound_speed_km_per_s": 2.5, "mean_sound_speed_km_per_s": 2.78, "debye_temperature_K": 320, "minimum_lattice_thermal_conductivity_W_per_m_K": 0.78}, "measured": ["Measured: density 3.22 g/cm³ (directly measured density).", "Measured: density 3.21 g/cm³ (X-ray density)."], "structure": {"cell": {"a": 5.793, "c": 7.171}, "sites": [["K", "1a", 0, 0, 0], ["Sc", "1b", 0, 0, 0.5], ["Mo", "2d", "1/3", "2/3", 0.2441], ["O", "2d", "1/3", "2/3", 0.0042], ["O", "6i", 0.1652, 0.8348, 0.3232]], "relaxed_in": "r²SCAN", "starting_structure": "a calculated one from the Materials Project"}, "ground_state": {"method": "r²SCAN", "program": "dft", "energy_above_hull_meV_per_atom": 0, "magnetic_order": "none"}, "run_times": {"this_property": ["r²SCAN relaxation in a fixed cell for the elastic constants, 4 runs (12 atoms, 100 k-points): from 12 s (5 steps) to 17 s (6 steps) on 16 vCPUs (AMD EPYC), summing to 59 s.", "r²SCAN relaxation in a fixed cell for the elastic constants (12 atoms, 100 k-points, 3 steps): 14 s on 4 vCPUs (AMD EPYC).", "Together these used 17 vCPU-minutes."]}}